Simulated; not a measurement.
{"material": "amorphous Zr₈₄Al₁₆ oxide", "nominal_atomic_percent": {"Al": 5.48, "O": 65.75, "Zr": 28.77}, "how_its_cells_were_made": "The learned potential PET-MAD-S 1.6 cooled 6 melts of about 101 atoms (starting temperature 3400 to 4200 K) at 75 to 93 K/ps, with its pressure corrected to DFT's, to 45% of their starting temperature, and then to 300 K in a few ps. VASP, in r²SCAN+rVV10 without spin, then relaxed each glass's atoms and volume at 0 K. Springs kept the hot anions from pairing. So fast a quench leaves more disorder than a real glass has, and the composition may really crystallise or unmix.", "cell": "Number 6 of 6. One cell's values scatter about the glass's.", "atoms_in_the_cell": {"Al": 6, "O": 67, "Zr": 29}, "structure": {"method": "A learned potential's quench, last relaxed in r²SCAN+rVV10 by our DFT code.", "cubic_cell_side_angstrom": 10.617, "positions_angstrom": {"Al": [[6.26, 4.97, 10.33], [4.5, 3.45, 8.62], [5.9, 2.19, 1.19], [2.48, 5.61, 8.37], [0.24, 0.33, 7.91], [3.33, 0.43, 8.22]], "O": [[8.72, 1.67, 9.69], [4.54, 4.41, 10.14], [2.7, 2.35, 0.78], [5.28, 5.47, 5.84], [9.64, 9.94, 8.71], [9.89, 9.59, 3.56], [3.46, 1.48, 6.72], [6.46, 5.99, 8.88], [7.35, 1.64, 1.99], [6.07, 3.67, 7.89], [3.32, 9.04, 1.13], [3.42, 6.8, 9.32], [5.01, 8.49, 3.15], [4.68, 0.95, 1.53], [0.61, 1.65, 9.09], [8.6, 5.94, 5.7], [9.53, 0.2, 1.16], [10.16, 0.84, 6.31], [4.14, 5.77, 3.62], [8.85, 4.01, 2.38], [5.06, 3.4, 2.22], [0.22, 5.48, 2.63], [9.35, 4.26, 10.43], [9.2, 8.35, 6.71], [7.37, 9.51, 1.71], [4.51, 9.7, 8.61], [3.98, 0.43, 3.96], [5.56, 8.23, 0.09], [7.05, 3.76, 5.29], [0.32, 7.11, 4.99], [4.24, 2.99, 4.67], [2.29, 3.97, 2.6], [7.14, 8.99, 8.67], [1.57, 4.64, 9.6], [2.81, 0.29, 9.93], [0.16, 6.89, 0.37], [1.61, 2.16, 4.38], [6.96, 1.19, 4.55], [2.74, 6.21, 1.34], [1.78, 9.69, 4.98], [0.23, 2.51, 1.44], [7.14, 0.91, 7.04], [6.62, 6.53, 3.77], [1.6, 4.73, 4.83], [8.84, 8.21, 10.57], [1.38, 8.07, 2.49], [7.03, 5.88, 1.01], [1.1, 7.94, 8.66], [1.7, 6.24, 6.96], [1.81, 0.4, 2.49], [6.49, 7.47, 6.72], [8.8, 7.35, 2.52], [5.45, 9.67, 5.85], [3.91, 7.79, 6.92], [0.85, 3.62, 7.1], [4.7, 1.76, 8.91], [3.0, 7.7, 4.59], [9.82, 5.72, 8.1], [7.67, 9.15, 4.63], [3.39, 4.27, 7.6], [9.83, 3.75, 5.05], [6.48, 0.58, 10.24], [8.61, 3.23, 7.55], [6.78, 3.26, 0.0], [1.82, 10.19, 7.55], [0.87, 9.46, 0.25], [9.46, 1.6, 3.78]], "Zr": [[5.28, 7.77, 8.58], [8.87, 2.49, 0.99], [7.42, 9.43, 6.74], [1.25, 0.87, 0.46], [10.22, 8.76, 1.65], [3.04, 9.31, 3.15], [5.05, 7.44, 5.04], [10.28, 3.51, 8.77], [2.1, 6.17, 3.37], [10.59, 5.37, 6.16], [0.22, 3.56, 3.3], [6.95, 2.04, 8.72], [5.13, 0.94, 5.48], [8.46, 2.36, 5.6], [2.03, 8.25, 6.52], [0.49, 0.43, 4.5], [3.32, 2.08, 2.81], [8.05, 0.1, 3.2], [6.98, 5.31, 6.87], [2.77, 4.34, 0.59], [2.06, 7.73, 0.09], [8.98, 7.58, 4.64], [2.56, 3.27, 5.96], [9.27, 5.7, 1.3], [5.63, 4.54, 3.92], [6.51, 7.7, 1.95], [8.2, 10.11, 10.21], [4.63, 10.18, 0.02], [9.81, 7.72, 8.77]]}}, "density": {"method": "The volume that VASP's r²SCAN+rVV10 gave after the learned potential's quench.", "known_error": "It was 4% from the measured density (root mean square) in 45 oxide glasses and dense films.", "g_per_cm3": 5.38}, "thermal_conductivity": {"method": "Calculated by the harmonic theory of Allen and Feldman, in r²SCAN+rVV10 without spin, by our plane-wave PAW DFT code. That relaxed the cell's atoms again at its volume, to 0.003 eV/Å, and found its force constants by perturbation theory, at 500 eV and Γ. They were interpolated to 4×4×4 wavevectors, with the long-ranged forces of the Born charges. A mode's diffusivity sums its couplings to the others by the heat flux, and we gave that sum's delta function a Gaussian's standard deviation of 1.2 meV, which is four spacings of the lower half of the modes. The modes have Bose–Einstein statistics, and the structure is frozen at every temperature. Anharmonicity, the long free paths of sound waves, any electrons' heat and a film's interfaces are left out.", "known_error": "It usually reads low, and it failed its check on films. For about 55 bulk oxide glasses at room temperature, it gave a median 0.8 of the measured value, and 0.65 to 1.1 for eight in ten. About a quarter of those were measured as diffusivities, which we multiplied by our own heat capacities. For 19 oxide and nitride films the median was 0.8 too, but that range was 0.5 to 1.6, and it predicted the changes between one laboratory's films no better than assuming none. In–Zn and In–Ga–Zn oxides read 0.45 to 0.75, and no oxide of Hf or Zr could be checked. Other temperatures are nearly unchecked, and the cold values can be much lower still, as Si₃N₄'s was at 100 K.", "cautions": ["Some of these results are doubtful; see the notes after them."], "at_300_k_w_per_m_k": 1.14, "along_x_y_and_z_at_300_k_w_per_m_k": [1.11, 1.18, 1.15], "by_temperature_w_per_m_k": {"100 K": 0.529, "150 K": 0.77, "200 K": 0.941, "250 K": 1.06, "300 K": 1.14, "400 K": 1.25, "500 K": 1.3, "600 K": 1.34}, "notes_on_the_results": {"cautions": ["In this cell, some interpolated modes away from Γ are imaginary, and are left out."]}}, "dielectric_response": {"method": "Perturbation theory in r²SCAN+rVV10 by our DFT code, on a shifted 2×2×2 mesh, with the ions' part from the harmonic modes at Γ. One soft mode can dominate that part in a cell.", "known_error": "These weren't themselves checked against measurements. In 356 oxide cells both constants were a median 2% above those of a method in VASP, whose static constant erred by about 25% against measured oxides. That one was 1.6 to 1.8 times too high for five of nine films with much La or Zr, and only 0.4 to 0.6 of the four highest measured constants, those of Nb₂O₅, SrTa₂O₆, LaLuO₃ and a bismuth borate.", "electronic_dielectric_constant": 4.64, "static_dielectric_constant": 23.8, "mean_born_charges_e": {"Al": 3.08, "O": -2.51, "Zr": 5.17}}, "run_times": ["r²SCAN+rVV10 relaxation, perturbation theory with a field and Allen–Feldman sums in our DFT code (102 atoms): 528 s on 16 vCPUs (AMD EPYC)."]}